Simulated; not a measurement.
{"formula": "Sr2AgAl3", "space_group": "Cm", "property": "orbital make-up of the electronic states", "method": {"name": "r²SCAN, with Löwdin's projections of the states", "program": "our DFT code", "known_error": "In our tests on 61 crystals, our DFT code and VASP agreed within 0.05 eV on a centre and 1 point on a share nine times in ten, but another choice of orbitals often changes a share by 10 to 60% of itself, and typically moves a centre by 0.1 eV, or by 0.3 for an early metal's d and 0.7 for a metal's p."}, "notes": ["Our DFT code projects the states on free atoms' orbitals, made orthogonal by Löwdin's method, and our own script averages over energy, so counts and shares are approximate.", "A shell's centre is the mean energy of the middle 80% of its filled states, over all its element's atoms, and its marks are the means around their 10% and 90% points. Its count includes its share of the bonds, so a formally empty shell has one too.", "Energies are from the Fermi level, and states are counted down to −12 eV, or −17 for Al 3p. A shell may have gaps between its marks, so its centre is a mean and needn't be a level. Weight in a distant band can pull a mark far out, and the centre too.", "Densities of states are of both spins, and are converged to about 5%, except beside narrow peaks and in dips. Those at the Fermi level are averaged over about 0.1 eV, so beside a steep edge they take in its tail.", "The rest of the states lies in shells that aren't named, such as most elements' outer s, or in no orbital, as between the atoms. Most metals' empty p shells aren't projected on, so their neighbours' counts and shares take in part of that weight.", "The empty d shell of Sr is projected on for the shares, and not for the counts.", "The d shell of Sr is wide enough to take in part of the neighbours' states, so its weight at the Fermi level can be too high."], "values": {"filled_shells": {"Ag 4d": {"electrons_per_atom": 9.8, "centre_eV": -5.03, "lower_mark_eV": -5.5, "upper_mark_eV": -4.5}, "Al 3p": {"electrons_per_atom": 2.7, "centre_eV": -2.08, "lower_mark_eV": -5.3, "upper_mark_eV": -0.4}}, "states_at_the_fermi_level_per_eV_per_atom": 0.63, "mean_states_per_eV_per_atom_in_ranges_from_the_fermi_level": {"−1.5 to 0 eV": 0.52, "−0.3 to 0 eV": 0.48, "0 to 0.3 eV": 0.59, "0 to 1.5 eV": 0.47}, "shares_at_the_fermi_level_percent": {"Al 3p": 51, "Sr 4d": 35, "Ag 4d": 2, "the rest": 12}, "states_at_the_fermi_level_per_eV_per_atom_of_its_element": {"Sr 4d": 0.67, "Ag 4d": 0.069, "Al 3p": 0.64}}, "structure": {"cell": {"a": 11.195, "b": 4.707, "c": 7.885, "beta": 133.1}, "sites": [["Sr", "2a", 0, 0, 0], ["Sr", "2a", 0.1029, 0, 0.6103], ["Ag", "2a", 0.3862, 0, 0.5809], ["Al", "2a", 0.3914, 0, 0.2064], ["Al", "2a", 0.7143, 0, 0.3995], ["Al", "2a", 0.7179, 0, 0.0405]], "relaxed_in": "r²SCAN", "starting_structure": "a calculated one from the Alexandria database"}, "ground_state": {"method": "r²SCAN", "program": "our DFT code", "energy_above_hull_meV_per_atom": 20, "magnetic_order": "none"}, "notes_on_the_results": {"notes": ["Within 1.5 eV of the Fermi level the density of states, per eV and atom and averaged over about 0.1 eV, is highest (0.71) at +1.10 eV. Within 1.5 eV of the Fermi level it is lowest (0.19) at +0.65 eV."]}, "run_times": {"this_property": ["Our DFT code, r²SCAN single point with density of states, 2 runs (6 atoms, 9×9×9 k-mesh, 16×16×16 k-mesh for the density of states): 66 to 68 s each on 16 vCPUs (AMD EPYC).", "Of these, the runs added for the analysis of the shells (methods run: r²SCAN) used 18 vCPU-minutes.", "Of these, the runs added for the analysis of the Fermi level (methods run: r²SCAN) used 18 vCPU-minutes.", "A calculation may also rest on runs that weren't added for it."]}}